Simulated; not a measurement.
{"formula": "Y4MgZnAl2", "space_group": "R-3m", "property": "relaxed structure and formation energy", "method": {"name": "r²SCAN", "program": "our DFT code", "known_error": "On alloys and other crystals with few anions or none in our tests, it missed measured formation enthalpies by 0.05 eV per atom and volumes by 1.5% on average. Its competing phases and elements may have used one too. Put on one zero, their energies agreed within 0.13 meV per atom in nine of ten, but about one magnetic run in fifty ended in another state."}, "notes": ["A learned potential took the relaxation's first steps, and DFT finished it. No distortion of lower symmetry was looked for, except any that an order of spins or orbitals brings, so the crystal may be unstable against one.", "The hull is built from a list of measured and predicted phases of these elements, in the same method. Most of those were relaxed by a learned potential and then loosely by DFT, which in a few left the potential's cell as it was.", "In our tests the cohesive energies of 22 transition metals missed by 0.4 eV per atom on average, and a compound carries its elements' errors in proportion.", "The states at the Fermi level are averaged over about 0.1 eV.", "A label such as Y1 counts that element's sites, in the structure's order.", "Our list of phases has no other structure of this formula, so none was compared."], "values": {"formation_energy_eV_per_atom": -0.385, "energy_above_hull_meV_per_atom": 0, "cohesive_energy_eV_per_atom": 3.74, "band_gap_eV": 0.0, "states_at_fermi_level_per_eV_per_atom": 0.57, "unenhanced_sommerfeld_coefficient_mJ_per_K2_per_mol_of_atoms": 1.33, "density_g_per_cm3": 4.31, "volume_Å3_per_atom": 24.03, "magnetic_order": "none", "dimensions_of_bonding": 3, "is_polar": false, "nearest_neighbours_Å": {"Y–Zn": 3.02, "Y–Al": 3.07, "Y–Mg": 3.19}, "neighbours": {"Y1": "3 Zn at 3.11 Å, 4 Al (1 at 3.16 and 3 at 3.24 Å), 1 Mg at 3.27 Å and 6 Y (3 at 3.51 and 3 at 3.63 Å)", "Y2": "1 Zn at 3.02 Å, 4 Al (3 at 3.07 and 1 at 3.16 Å), 3 Mg at 3.19 Å and 3 Y at 3.63 Å", "Mg": "8 Y (6 at 3.19 and 2 at 3.27 Å)", "Zn": "8 Y (2 at 3.02 and 6 at 3.11 Å) [cube]", "Al": "8 Y (3 at 3.07, 2 at 3.16 and 3 at 3.24 Å)"}, "shortest_distances_of_other_pairs_Å": {"Mg–Al": 3.57, "Zn–Al": 3.71}, "lowest_mixture_of_other_formulas": [{"formula": "Y2MgAl", "space_group": "Fm-3m", "share_of_atoms": 0.5, "formation_energy_eV_per_atom": -0.319, "structure_is_from": "the Materials Project"}, {"formula": "YAl", "space_group": "Pbcm", "share_of_atoms": 0.25, "formation_energy_eV_per_atom": -0.479, "structure_is_by_analogy": true}, {"formula": "YZn", "space_group": "Pm-3m", "share_of_atoms": 0.25, "formation_energy_eV_per_atom": -0.386}], "energy_above_that_mixture_meV_per_atom": -10}, "structure": {"cell": {"a": 5.142, "c": 25.196}, "sites": [["Y", "6c", 0, 0, 0.1296], ["Y", "6c", 0, 0, 0.3802], ["Mg", "3a", 0, 0, 0], ["Zn", "3b", 0, 0, 0.5], ["Al", "6c", 0, 0, 0.2549]], "relaxed_in": "r²SCAN", "before_relaxation": {"source": "a calculated one from the Alexandria database", "space_group": "R-3m", "cell": {"a": 5.149, "c": 25.247}, "sites": [["Y", "6c", 0, 0, 0.1291], ["Y", "6c", 0, 0, 0.3796], ["Mg", "3a", 0, 0, 0], ["Zn", "3b", 0, 0, 0.5], ["Al", "6c", 0, 0, 0.2543]]}}, "repeats": [{"of": "relaxation and ground state", "report": ["VASP relaxed Y₄MgZnAl₂ again in r²SCAN, from our DFT code's structure but with its own starting spins, with VASP's own PAW files and energies of the elements. Our DFT code's values are in brackets.", "It has space group R-3m, with a = 5.142 Å (5.142 Å), c = 25.179 Å (25.196 Å), and no atom shifted by more than 0.003 Å within the cell.", "Formation energy: −0.385 eV per atom (−0.385).", "Volume: 24.02 Å³ per atom (24.03).", "Gap: 0.00 eV (0.00)."], "run_times": {"this_calculation": ["The learned potential PET-OMat, finite-difference Hessian to precondition DFT's relaxation, 2 runs (8 atoms): 10 to 13 s each on 4 vCPUs (AMD EPYC)."]}}], "notes_on_the_results": {"notes": ["The formation energy is relative to hcp Y (ferromagnetic in r²SCAN, unlike the real metal; the moments lower it by about 40 meV per atom), hcp Mg, hcp Zn and fcc Al.", "The relaxed crystal is itself among the listed phases, one from Alexandria.", "No lower state came from starting with parallel or opposed spins."]}, "run_times": {"relaxation_and_ground_state": ["The learned potential PET-MAD, first guess at the structure, which DFT may not use (8 atoms): 19 s on 4 vCPUs (AMD EPYC).", "Our DFT code, r²SCAN single point, 8 runs (8 atoms): from 10 s (196 k-points, light settings) to 25 s (196 k-points, spin-polarised, light settings) on 4 vCPUs (AMD EPYC), summing to 1.9 min.", "Our DFT code, r²SCAN single point, 4 runs (16 atoms, spin-polarised, light settings): from 9 s (98 k-points) to 15 s (100 k-points) on 16 vCPUs (AMD EPYC), summing to 48 s.", "Our DFT code, r²SCAN relaxation (8 atoms, 242 k-points, 4 steps): 11 s on 16 vCPUs (AMD EPYC).", "Our DFT code, r²SCAN single point with band energies (8 atoms, 256 k-points, bands at 150 k-points): 10 s on 16 vCPUs (AMD EPYC).", "Together these used 27 vCPU-minutes."]}}